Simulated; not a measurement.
{"material": "amorphous SiO₂/largely crystalline HfO₂ with an oxide layer of 75% Na and 25% Li", "family": "dipole layers between amorphous silica and largely crystalline hafnia", "design": {"dopant": "Li", "codopant": "Na", "share": 75}, "added_cations_1e14_per_cm2": {"Li": 1.81, "Na": 5.44}, "method": "Learned potentials made this structure. NEP89 quenched the two films, and PET-MAD relaxed them, and then, with every mass set to 25 u, melted the middle of the stack at 5000 K, held it at 3200 K for 4.5 ps, cooled it to 1400 K in 9 ps and then to 100 K, and relaxed it. r²SCAN at 500 eV (PAW, Γ point, dipole correction) then relaxed it for up to 12 steps, towards 0.12 eV/Å. Atoms tagged 0 stayed where the potentials put them, and those tagged 2 moved as one body. The undoped stacks' and crystalline oxides' values were calculated beforehand in the DFT code, with the same PAW files. A threshold shift is the vacuum step of a blank, which is the same stack with a layer of HfO₂, less this stack's.", "check_against_measurements": "This method missed its check: for six elements, differences between mean shifts were 0.32 V off, where 0.25 was allowed and predicting no change gives 0.44. That supports a large change's direction, and not its size. The other quantities are unchecked. No measured shift was compared for Li. No measured shift was compared for Na.", "limits": "There is no silicon channel, gate metal or fixed charge, and the layer was put at the interface by hand. The potentials have no explicit long-range electrostatics. PET-MAD's energies favour large dipoles more than r²SCAN's do, so it probably exaggerates differences between layers. The slab's free faces can set its gap. The melt's height is fixed by an assumed volume for each oxide, which the added thickness mostly repeats.", "note": "This is one small glass. Its step scatters from glass to glass by 0.6 to 1.2 V, depending on the layer, so only the mean of many is a prediction. A state's shares are as the DFT code divides it among the atoms, and another division would give other shares.", "zero_of_the_shifts": "The blank only adds HfO₂ to HfO₂, which should shift nothing, yet its vacuum step lies 0.26 ± 0.05 V from that of the stack with no layer, for an unknown cause. So the zero of these shifts is unsure by about that much, and those from the blank were mostly more negative than the measured ones.", "threshold_shift_of_all_cells_V": {"mean": -1.454, "standard_error": 0.088, "cells": 125, "mean_from_the_stack_with_no_layer": -1.189}, "r2SCAN": {"vacuum_step_hafnia_less_silica_eV": 0.126, "slab_gap_eV": 4.09, "highest_filled_state_shares": {"Si": 0.0, "O": 0.96, "Hf": 0.04, "Na": 0.0, "Li": 0.0}, "lowest_empty_state_shares": {"Si": 0.2, "O": 0.67, "Hf": 0.02, "Na": 0.11, "Li": 0.0}, "threshold_shift_V": -1.606, "largest_force_left_eV_per_angstrom": 0.088, "dopants": {"Li": {"effective_coordination_number": 3.16, "oxygen_bond_angstrom": 1.919, "share_of_its_oxygens_on_Si": 0.88, "share_of_its_oxygens_on_Hf": 0.5}, "Na": {"effective_coordination_number": 3.72, "oxygen_bond_angstrom": 2.358, "share_of_its_oxygens_on_Si": 0.89, "share_of_its_oxygens_on_Hf": 0.32}}, "Si_O_Si_bridges": 39, "oxygens_on_one_Si": 18, "O_O_bonds": 0}, "structure_from_the_learned_potentials": {"cell_angstrom": [10.5, 10.5, 28.0], "elements": "Si O Si O O O O O O Si O O Si O O O Si O O O Si O O O Si O O O O O Si O Si Si Si Si Si Si O O O O O Si Si O O O Si O O Si O Si Si O O Si O Si O O O O Si O O O O O Si O O Hf O O O O O O O O Hf Hf O Hf O O Hf O O O O O O O O O Hf Hf Hf Hf Hf Hf Hf O Hf O O O O O Hf Hf Hf Hf O O O Hf O O O Hf O O O Hf O O O O O Hf Hf O O O O Hf O Hf O O O O Na O Na Na Na Li O Na Li Na", "tags": "001010011000010001111111000001010000111000110110110101100110010001101110211221221112112121212112221212111221111211212211222211222212122112121221111111111111", "positions_angstrom": [[4.132, 8.754, 5.968], [2.688, 8.373, 5.266], [1.26, 8.51, 13.823], [7.721, 10.191, 6.329], [0.994, 7.936, 15.334], [3.812, 10.216, 6.576], [1.936, 1.716, 6.086], [5.142, 1.653, 10.133], [5.234, 4.746, 18.729], [5.612, 3.394, 6.68], [0.353, 2.418, 8.176], [10.269, 0.332, 6.682], [8.254, 7.881, 8.504], [9.329, 2.984, 10.29], [8.756, 3.938, 7.939], [3.432, 5.638, 8.386], [9.342, 2.672, 8.77], [10.171, 1.404, 12.476], [3.91, 5.998, 14.593], [7.8, 7.937, 12.552], [4.228, 6.966, 15.815], [3.487, 3.312, 9.94], [7.484, 2.936, 12.258], [1.496, 6.137, 10.08], [0.407, 1.832, 6.638], [3.043, 1.366, 8.356], [9.001, 9.326, 8.486], [4.945, 4.82, 6.257], [0.233, 7.231, 5.588], [1.305, 7.234, 12.712], [9.237, 6.753, 6.026], [3.354, 7.922, 9.876], [8.638, 3.799, 6.312], [2.546, 6.866, 9.011], [3.883, 5.871, 6.831], [1.753, 7.31, 6.114], [0.719, 6.264, 11.535], [3.321, 2.565, 15.171], [5.754, 9.543, 12.73], [9.83, 2.774, 5.811], [2.514, 5.866, 5.936], [5.71, 3.415, 8.284], [8.13, 10.46, 13.24], [9.705, 0.303, 13.578], [7.04, 8.724, 6.11], [3.504, 5.484, 12.044], [10.48, 9.395, 13.33], [8.46, 1.379, 8.292], [5.131, 3.272, 9.766], [5.884, 4.337, 10.67], [4.424, 7.41, 6.856], [8.274, 6.953, 11.422], [5.634, 8.903, 5.306], [4.047, 4.905, 13.393], [6.692, 4.302, 12.094], [9.16, 6.843, 7.649], [8.917, 5.226, 5.598], [3.426, 1.617, 9.911], [7.663, 7.367, 9.926], [3.354, 1.25, 6.787], [6.888, 8.104, 7.632], [0.477, 4.757, 12.044], [7.098, 3.296, 6.015], [4.581, 2.198, 6.276], [8.854, 0.055, 7.442], [9.867, 0.936, 15.038], [2.69, 0.831, 10.999], [1.863, 7.658, 7.733], [9.84, 7.02, 11.109], [7.862, 5.445, 11.871], [7.118, 9.159, 13.445], [8.114, 7.74, 5.363], [9.204, 1.533, 22.679], [10.362, 4.689, 18.367], [1.47, 3.293, 17.986], [6.395, 1.531, 22.73], [9.205, 5.035, 22.677], [7.795, 8.936, 18.116], [1.465, 3.282, 20.918], [3.96, 8.532, 22.681], [2.566, 10.022, 17.019], [2.601, 9.316, 13.605], [1.285, 8.195, 17.36], [10.499, 10.28, 22.306], [1.935, 1.871, 15.575], [5.751, 1.652, 16.466], [3.955, 1.538, 22.675], [3.988, 3.272, 16.491], [7.832, 1.532, 21.207], [0.128, 9.881, 17.786], [3.996, 6.781, 20.721], [5.287, 10.321, 17.108], [9.211, 8.534, 22.68], [5.666, 4.575, 13.301], [3.048, 6.879, 16.963], [3.952, 5.035, 22.681], [6.394, 5.031, 22.731], [3.99, 3.289, 20.721], [9.554, 3.245, 12.278], [5.249, 6.782, 22.306], [6.329, 8.588, 16.777], [2.584, 5.033, 21.205], [8.94, 2.587, 15.86], [3.493, 3.368, 18.523], [4.268, 6.555, 18.644], [6.715, 3.282, 20.917], [0.002, 6.782, 22.302], [3.238, 3.564, 13.902], [7.225, 8.695, 14.995], [7.752, 1.655, 19.133], [9.888, 1.844, 17.55], [9.241, 3.281, 20.723], [6.85, 3.509, 18.616], [1.287, 1.229, 17.353], [7.832, 5.032, 21.206], [3.896, 10.006, 18.574], [9.244, 10.281, 20.722], [1.146, 5.033, 22.728], [9.265, 3.622, 14.2], [8.723, 0.174, 18.131], [1.145, 1.531, 22.734], [6.401, 8.534, 22.732], [6.718, 10.281, 20.914], [5.244, 3.282, 22.304], [5.149, 8.378, 18.66], [5.233, 2.114, 18.366], [6.72, 6.784, 20.92], [5.252, 10.28, 22.305], [1.468, 10.283, 20.918], [3.995, 10.279, 20.723], [7.637, 0.829, 16.478], [9.245, 6.784, 20.72], [5.534, 6.611, 16.789], [2.587, 8.533, 21.206], [2.581, 1.533, 21.207], [0.35, 6.533, 17.928], [2.746, 5.171, 19.129], [1.471, 6.784, 20.912], [2.601, 8.447, 19.063], [10.495, 3.281, 22.307], [2.731, 1.351, 18.953], [7.837, 8.532, 21.208], [1.152, 8.531, 22.729], [4.464, 1.406, 14.875], [9.715, 4.316, 16.646], [7.067, 3.269, 16.621], [3.981, 7.831, 12.442], [8.287, 4.816, 19.027], [1.716, 9.415, 10.937], [3.954, 0.402, 12.809], [10.425, 5.627, 14.972], [3.465, 9.908, 15.244], [4.576, 8.458, 15.43], [5.392, 7.318, 9.368], [2.446, 4.475, 10.957], [6.853, 0.863, 11.548]]}, "structure_after_r2SCAN": {"cell_angstrom": [10.5, 10.5, 28.0], "elements": "Si O Si O O O O O O Si O O Si O O O Si O O O Si O O O Si O O O O O Si O Si Si Si Si Si Si O O O O O Si Si O O O Si O O Si O Si Si O O Si O Si O O O O Si O O O O O Si O O Hf O O O O O O O O Hf Hf O Hf O O Hf O O O O O O O O O Hf Hf Hf Hf Hf Hf Hf O Hf O O O O O Hf Hf Hf Hf O O O Hf O O O Hf O O O Hf O O O O O Hf Hf O O O O Hf O Hf O O O O Na O Na Na Na Li O Na Li Na", "tags": "001010011000010001111111000001010000111000110110110101100110010001101110211221221112112121212112221212111221111211212211222211222212122112121221111111111111", "positions_angstrom": [[4.132, 8.754, 5.968], [2.688, 8.373, 5.266], [1.382, 8.418, 13.796], [7.721, 10.191, 6.329], [1.121, 7.871, 15.305], [3.812, 10.216, 6.576], [1.936, 1.716, 6.086], [5.2, 1.551, 10.063], [5.427, 4.659, 18.668], [5.612, 3.394, 6.68], [0.353, 2.418, 8.176], [10.269, 0.332, 6.682], [8.254, 7.881, 8.504], [9.307, 2.968, 10.289], [8.756, 3.938, 7.939], [3.432, 5.638, 8.386], [9.342, 2.672, 8.77], [10.333, 1.321, 12.396], [4.008, 5.925, 14.547], [7.868, 7.818, 12.55], [4.386, 6.882, 15.764], [3.564, 3.248, 9.985], [7.623, 2.834, 12.344], [1.539, 6.092, 10.061], [0.407, 1.832, 6.638], [3.043, 1.366, 8.356], [9.001, 9.326, 8.486], [4.945, 4.82, 6.257], [0.233, 7.231, 5.588], [1.373, 7.124, 12.713], [9.237, 6.753, 6.026], [3.344, 7.933, 9.869], [8.638, 3.799, 6.312], [2.546, 6.866, 9.011], [3.883, 5.871, 6.831], [1.753, 7.31, 6.114], [0.782, 6.195, 11.516], [3.491, 2.487, 15.108], [5.896, 9.502, 12.659], [9.83, 2.774, 5.811], [2.514, 5.866, 5.936], [5.71, 3.415, 8.284], [8.291, 10.372, 13.124], [9.852, 0.225, 13.501], [7.04, 8.724, 6.11], [3.666, 5.44, 11.997], [10.63, 9.318, 13.261], [8.46, 1.379, 8.292], [5.197, 3.184, 9.774], [6.019, 4.165, 10.7], [4.424, 7.41, 6.856], [8.341, 6.865, 11.399], [5.634, 8.903, 5.306], [4.183, 4.841, 13.35], [6.831, 4.19, 12.113], [9.16, 6.843, 7.649], [8.917, 5.226, 5.598], [3.48, 1.559, 9.905], [7.699, 7.337, 9.926], [3.354, 1.25, 6.787], [6.888, 8.104, 7.632], [0.606, 4.665, 11.979], [7.098, 3.296, 6.015], [4.581, 2.198, 6.276], [8.854, 0.055, 7.442], [10.016, 0.86, 14.955], [2.752, 0.779, 11.011], [1.863, 7.658, 7.733], [9.903, 6.944, 11.09], [7.966, 5.348, 11.826], [7.254, 9.107, 13.387], [8.114, 7.74, 5.363], [9.422, 1.444, 22.615], [10.566, 4.61, 18.331], [1.655, 3.185, 17.948], [6.613, 1.442, 22.665], [9.422, 4.946, 22.612], [7.987, 8.848, 18.027], [1.683, 3.193, 20.853], [4.178, 8.442, 22.616], [2.756, 9.94, 16.952], [2.729, 9.208, 13.544], [1.466, 8.118, 17.336], [10.717, 10.191, 22.241], [2.106, 1.791, 15.515], [5.944, 1.565, 16.391], [4.173, 1.449, 22.611], [4.153, 3.2, 16.425], [8.05, 1.444, 21.142], [0.324, 9.801, 17.768], [4.214, 6.692, 20.656], [5.472, 10.237, 17.023], [9.428, 8.445, 22.615], [5.803, 4.524, 13.301], [3.215, 6.818, 16.913], [4.17, 4.946, 22.616], [6.612, 4.942, 22.666], [4.208, 3.2, 20.656], [9.701, 3.157, 12.27], [5.467, 6.693, 22.242], [6.5, 8.494, 16.722], [2.801, 4.944, 21.14], [9.124, 2.519, 15.821], [3.686, 3.279, 18.456], [4.452, 6.46, 18.586], [6.933, 3.193, 20.852], [0.22, 6.693, 22.237], [3.386, 3.485, 13.833], [7.378, 8.686, 14.941], [7.946, 1.564, 19.068], [10.078, 1.742, 17.471], [9.459, 3.192, 20.658], [7.039, 3.418, 18.565], [1.481, 1.144, 17.306], [8.05, 4.944, 21.141], [4.092, 9.926, 18.502], [9.462, 10.192, 20.658], [1.363, 4.944, 22.663], [9.461, 3.573, 14.166], [8.911, 0.088, 18.062], [1.362, 1.442, 22.669], [6.619, 8.445, 22.667], [6.936, 10.192, 20.85], [5.462, 3.194, 22.239], [5.331, 8.288, 18.574], [5.427, 2.025, 18.282], [6.938, 6.694, 20.855], [5.47, 10.192, 22.24], [1.686, 10.194, 20.853], [4.212, 10.19, 20.659], [7.825, 0.76, 16.411], [9.462, 6.695, 20.655], [5.7, 6.51, 16.708], [2.805, 8.444, 21.142], [2.799, 1.444, 21.142], [0.534, 6.459, 17.879], [2.926, 5.087, 19.056], [1.689, 6.695, 20.848], [2.796, 8.369, 19.004], [10.713, 3.192, 22.242], [2.941, 1.26, 18.887], [8.054, 8.444, 21.143], [1.369, 8.442, 22.665], [4.637, 1.342, 14.796], [9.942, 4.226, 16.61], [7.259, 3.191, 16.567], [4.177, 7.761, 12.545], [8.492, 4.711, 18.952], [1.809, 9.361, 11.075], [4.084, 0.329, 12.767], [10.636, 5.578, 14.983], [3.613, 9.81, 15.188], [4.739, 8.364, 15.347], [5.393, 7.423, 9.397], [2.537, 4.44, 10.967], [6.973, 0.807, 11.486]]}, "run_times": ["melt and quench of 2 cells with the learned potential PET-MAD, 64 runs (156 atoms): 2,071 to 7,393 s each on 4 vCPUs (AMD EPYC, Intel Xeon).", "r²SCAN relaxation, 126 runs (156 atoms): 105 to 1,042 s each on 16 vCPUs (AMD EPYC, Intel Xeon).", "HSE06 single point, 4 runs (156 atoms): 309 to 415 s each on 16 vCPUs (AMD EPYC)."]}